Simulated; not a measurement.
{"formula": "Ba4AgSn", "space_group": "C2/c", "property": "Bader charges", "method": {"name": "r²SCAN, with Bader's analysis of the density", "program": "our DFT code", "known_error": "In our tests on over 100 crystals, our DFT code's and VASP's mean charges of an element differed by 0.01 e in the median, and by about 0.3 e at most, in perchlorates, where our DFT code's match a calculation with all the electrons."}, "notes": ["Sites are numbered by element in the order of the structure's list, and are given only where an element's atoms differ by 0.05 e or more.", "A Bader charge is not an oxidation state: in a salt it's usually smaller, and in an alloy it also counts how the atoms share the space.", "Our own script averages the atoms' charges, and gives any maximum of the density on a bond between two like atoms of a non-metal or metalloid to those atoms.", "The values leave out spin–orbit coupling.", "The remaining notes are on the crystal's structure and ground state.", "r²SCAN can give a metal moments that are too large, or that the real one lacks, and can choose the wrong order."], "caution": "Some of these results are doubtful; see the notes after them.", "values": {"mean_charges_e": null}, "structure": {"cell": {"a": 10.967, "b": 15.88, "c": 8.027, "beta": 126.5}, "sites": [["Ba", "8f", 0.1261, 0.1864, 0.0967], ["Ba", "8f", 0.2032, 0.4467, 0.2724], ["Ag", "4e", 0, 0.999, 0.25], ["Sn", "4e", 0, 0.6322, 0.25]], "relaxed_in": "r²SCAN", "starting_structure": "a calculated one from the Alexandria database"}, "ground_state": {"method": "r²SCAN", "program": "our DFT code", "energy_above_hull_meV_per_atom": 75, "magnetic_order": "ferromagnetic"}, "notes_on_the_results": {"notes": ["A run for this analysis departs from the ground state's: a moment differs by 0.25 μB. So one of the two isn't converged, or they are in different states. For that reason its figures, which follow, don't count as the crystal's values.", "Bader charges, in e, as each element's mean: Ba +0.92, Ag −1.43 and Sn −2.23.", "Where an element's atoms differ, their charges by site are: Ba1 +0.95 and Ba2 +0.88.", "The atoms' regions have mean volumes, in Å³, of: Ba 42.3, Ag 46.0 and Sn 65.7."]}, "run_times": {"this_property": ["Our DFT code, r²SCAN single point with Bader charges, 2 runs (12 atoms, 175 k-points, spin-polarised): 90 s to 3.7 min each on 16 vCPUs."]}}